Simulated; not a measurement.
{"formula": "BaCuAsS4", "space_group": "I-4", "property": "second-order optical susceptibility", "method": {"name": "r²SCAN perturbation theory to third order, for the electrons at low frequency with the ions held, on the structure from r²SCAN+rVV10", "program": "The DFT code, with our own scripts for the figures over directions", "known_error": "In our tests on CdTe, ZnGeP₂, GaAs and ZnO, whose gaps in r²SCAN are under 1.5 eV, the largest entries were 1.2, 1.2, 1.35 and 3.2 times those measured with infrared light (ZnO's by Zu et al., arXiv:2304.14532), and a smaller entry was far rougher."}, "notes": ["The response has local fields but no excitons, and keeps r²SCAN's own gap, which is about 1.3 eV on its k-mesh, though a mesh can miss the band edges.", "d is half of χ⁽²⁾, in Voigt's notation with x, y and z along a, b and c. Symmetry, and Kleinman's at low frequency, gives the entries that aren't listed, and all change sign in the inverted crystal.", "A powder's d is Kurtz and Perry's root mean square over orientations, which ignores phase matching. The largest d is a size, without its sign.", "Copper's filled 3d levels lie too high in r²SCAN, which often makes the gap far too narrow, so the electrons' response may be several times too large.", "The remaining notes are on the crystal's structure and ground state.", "r²SCAN+rVV10 puts Cu's and Ag's filled d levels too high, so such a compound's gap is typically 0.6 to 1.1 eV too narrow, and can close."], "values": {"powder_d_pm_per_V": 96.4, "largest_d_with_pump_and_harmonic_polarised_alike_pm_per_V": 132, "light_polarised_for_that_d": "at θ = 55° from z and φ = 13° from x", "d_pm_per_V": {"d31": -102, "d14": -51.0}, "refractive_indices_for_light_polarised": {"across c": 2.586, "along c": 2.401}, "miller_ratio_pm_per_V": 0.62}, "structure": {"cell": {"a": 6.86, "c": 7.837}, "sites": [["Ba", "2a", 0, 0, 0], ["Cu", "2b", 0, 0, 0.5], ["As", "2c", 0, 0.5, 0.25], ["S", "8g", 0.1514, 0.2479, 0.3664]], "relaxed_in": "r²SCAN+rVV10", "starting_structure": "a calculated one from the Alexandria database"}, "ground_state": {"method": "r²SCAN+rVV10", "program": "dft", "energy_above_hull_meV_per_atom": 115, "magnetic_order": "none"}, "notes_on_the_results": {"notes": ["Miller's ratio is the powder's d over the cube of the mean linear susceptibility. The run bounds its own numerical error at 0.08 pm/V in an entry of d."]}, "run_times": {"this_property": ["r²SCAN DFPT Raman tensors and χ⁽²⁾ with their ground state (7 atoms, 4×4×4 k-mesh, further k-points of its own for the field's response): 61 s on 16 vCPUs (Intel Xeon)."]}}